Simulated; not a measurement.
{"formula": "WMoSe2S2", "space_group": "P-6m2", "property": "point defect", "of": {"defect": "W on Mo's site"}, "method": {"name": "HSE06 supercell at one k-point, with the atoms held where r²SCAN+rVV10 left them after a search in PBEsol, and corrected for its size", "program": "VASP 6.6.1, with our DFT code for the band gap and the permittivities, and pydefect 0.10.1 for the correction"}, "notes": ["Charges from +2 to −2 were calculated, in a supercell of 54 atoms whose images lie 9.7 Å apart. There, at one mean-value k-point, away from Γ, VASP relaxed 15 defect structures with PBEsol, and then, with r²SCAN+rVV10, the best at each charge that the defect held. A relaxation stops, often at its first step in the second functional, once it is predicted to gain under 4 meV more in the first or 8 meV in the second, and that gain is counted. One that runs out of steps may have up to 50 meV left. The size correction (after Kumagai and Oba) uses a static permittivity of 6.1 to 14.9 by axis.", "VASP then ran HSE06 on one of the defect's structures and on the perfect cell, with the atoms held. Those are the states that were stable in r²SCAN or might become so, with any other spin that lay lowest in PBEsol but that neither of the two could hold, and the hybrid hasn't tested any other charge. The valence-band top is the perfect cell's highest level, moved by r²SCAN's step from its k-point to the true top, and the gap of 1.3 eV is HSE06's by our DFT code. These values leave out spin–orbit coupling, which narrows the ground state's gap by 0.04 eV.", "Where W has a partly filled d or f shell, its levels are less sure, since its structures and spins come from semilocal functionals, and a hybrid too can misplace such a shell.", "Each charge's spin was chosen at a k-point that splits degenerate levels, and in PBEsol unless another came close there, so a higher one may be the true one. An electron that might trap itself beside it wasn't sought. Only the nearest neighbours are listed, so longer bonds may be left out."], "caution": "The crystal's structure or ground state is in some doubt; see the notes after the results.", "values": {"host_band_gap_eV": 1.25, "stable_charges": [0], "transition_levels": []}, "structure": {"cell": {"a": 3.232, "c": 12.814}, "sites": [["W", "1a", 0, 0, 0], ["Mo", "1d", "1/3", "2/3", 0.5], ["Se", "2g", 0, 0, 0.3687], ["S", "2h", "1/3", "2/3", 0.1204]], "relaxed_in": "r²SCAN+rVV10", "starting_structure": "a calculated one from the Alexandria database"}, "ground_state": {"method": "r²SCAN+rVV10", "program": "our DFT code", "energy_above_hull_meV_per_atom": 13, "magnetic_order": "none"}, "notes_on_the_results": {"notes": ["The defect is neutral at every Fermi level, with no level found in the gap. No positive state was found to be stable in the gap. No negative state was found to be stable in the gap.", "Counting from the valence-band top, the study from r²SCAN+rVV10's energies, in the same gap, has no level in the gap.", "At a charge of 0, it has 6 Se at 2.52 Å, where Mo had 6 Se at 2.51 Å.", "The remaining notes are on the crystal's structure and ground state.", "At its size, the gap in r²SCAN+rVV10 is typically 20 to 40% too narrow, by our tests, and can be under half the real one."], "on_the_method": {"known_error": "This sort of defect wasn't checked systematically, but donors' levels deeper than 0.1 eV were 0.3 eV from measured ones on average, and anion vacancies' 0.5 eV."}}, "run_times": {"this_property": ["Our DFT code, r²SCAN single point, 2 runs (6 atoms): 3 s (98 k-points) and 6 s (432 k-points) on 4 vCPUs (AMD EPYC).", "Our DFT code, r²SCAN single point with band energies, 3 runs (6 atoms): from 6 s (300 k-points, bands at 12 k-points) to 20 s (300 k-points, bands at 124 k-points) on 4 vCPUs, summing to 35 s.", "Our DFT code, HSE06 single point with band energies (6 atoms, 243 k-points, bands at 2 k-points): 54 s on 16 vCPUs (Intel Xeon).", "Our DFT code, HSE06 single point (6 atoms, 243 k-points): 59 s on 16 vCPUs (AMD EPYC).", "Our DFT code, r²SCAN DFPT Γ-point phonons, permittivity and Born charges with their ground state (6 atoms, 300 k-points, further k-points of its own for the field's response): 19 s on 16 vCPUs (AMD EPYC).", "pydefect, finite-size charge corrections, 12 runs: 2 to 3 s each on 4 vCPUs (AMD EPYC), summing to 31 s.", "Its runs, timed or not, include those on the perfect crystal, and the semilocal search for the defect's structures."]}}